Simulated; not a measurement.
{"formula": "FePS", "space_group": "P2_1/c", "property": "effective masses", "method": {"name": "r²SCAN without spin–orbit coupling or phonons, as the bare bands' conductivity masses, averaged over each edge's carriers at 300 K", "program": "The DFT code and BoltzTraP2 26.3.1", "known_error": "We have no test on the edges of a gap that may lie between d levels, whose masses depend strongly on the functional."}, "notes": ["A carrier's mass is the harmonic mean over directions.", "The distance to the next band is the least at one k-point, among the states within 0.1 eV of the edge.", "Coordinates of k are in the reciprocal axes of the conventional cell."], "caution": "Some of these results are doubtful; see the notes after them.", "structure": {"cell": {"a": 5.499, "b": 5.489, "c": 5.543, "beta": 111.1}, "sites": [["Fe", "4e", 0.2235, 0.0008, 0.2074], ["P", "4e", 0.3524, 0.6263, 0.1266], ["S", "4e", 0.1596, 0.1255, 0.8161]], "relaxed_in": "r²SCAN", "starting_structure": "a calculated one from the Materials Project"}, "values": {"electron_mass_mₑ": 2.0, "electron_masses_by_direction_mₑ": {"at 30° from the normal to the bc plane": 1.1, "at 30° from c": 2.9, "along b": 3.7}, "electron_density_of_states_mass_mₑ": 2.3, "effective_density_of_conduction_states_at_300_K_per_cm3": 8.5e+19, "conduction_bottom_at": "Γ", "distance_to_the_next_conduction_band_eV": 0.41, "hole_mass_mₑ": 1.9, "hole_masses_by_direction_mₑ": {"along b": 1.2, "at 4° from a": 1.9, "at 4° from the normal to the ab plane": 5.0}, "hole_density_of_states_mass_mₑ": 4.7, "effective_density_of_valence_states_at_300_K_per_cm3": 2.6e+20, "valence_top_at": "zone-boundary point k = (0, 0.5, 0.5)", "distance_to_the_next_valence_band_eV": 0.0}, "ground_state": {"method": "r²SCAN", "program": "dft", "energy_above_hull_meV_per_atom": 37, "magnetic_order": "none"}, "notes_on_the_results": {"notes": ["Two bands meet at the valence top.", "HSE06 puts the valence top at zone-boundary point k = (0.5, 0.5, −0.5), so the holes' masses may differ from these.", "The gap of these bands, 0.67 eV, is well under HSE06's with spin–orbit coupling, 1.18, but HSE06 can overstate the gaps of such compounds, so either may be the nearer.", "The remaining notes are on the crystal's structure and ground state.", "The crystal lies 37 meV per atom above another structure of this formula, one from our own calculations in space group P2_1/c too but with its atoms arranged differently.", "At its size, the gap in r²SCAN is typically 20 to 40% too narrow, by our tests, and can be under half the real one."]}, "run_times": {"this_property": ["r²SCAN single point with band energies, 5 runs (12 atoms, 150 k-points): from 6 s (bands at 113 k-points) to 16 s (bands at 258 k-points) on 16 vCPUs, summing to 50 s.", "BoltzTraP2, band interpolation and Boltzmann transport (12 atoms, 6 bands, 637 irreducible k-points): 9 s on 4 vCPUs (AMD EPYC).", "Together these used 14 vCPU-minutes."]}}